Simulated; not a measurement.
{"formula": "Sr3RuO6", "space_group": "P2_1/c", "property": "orbital make-up of the electronic states", "method": {"name": "r²SCAN, with Löwdin's projections of the states", "program": "our DFT code", "known_error": "In our tests on 61 crystals, our DFT code and VASP agreed within 0.05 eV on a centre and 1 point on a share nine times in ten, but another choice of orbitals often changes a share by 10 to 60% of itself, and typically moves a centre by 0.1 eV, or by 0.3 for an early metal's d and 0.7 for a metal's p."}, "notes": ["Our DFT code projects the states on free atoms' orbitals, made orthogonal by Löwdin's method, and our own script averages over energy, so counts and shares are approximate.", "A shell's centre is the mean energy of the middle 80% of its filled states, over all its element's atoms, and its marks are the means around their 10% and 90% points. Its count includes its share of the bonds, so a formally empty shell has one too.", "What a shell has below the lowest energy that is counted, as in the 2s bands of N, O and F, is left out, so its count can be short.", "Energies are from the Fermi level, and states are counted down to −12 eV. A shell may have gaps between its marks, so its centre is a mean and needn't be a level. Weight in a distant band can pull a mark far out, and the centre too.", "Densities of states are of both spins, and are converged to about 5%, except beside narrow peaks and in dips. Those at the Fermi level are averaged over about 0.1 eV, so beside a steep edge they take in its tail.", "The rest of the states lies in shells that aren't named, such as most elements' outer s, or in no orbital, as between the atoms. Most metals' empty p shells aren't projected on, so their neighbours' counts and shares take in part of that weight.", "The empty d shell of Sr is projected on for the shares, and not for the counts.", "The d shell of Sr is wide enough to take in part of the neighbours' states, so its weight at the Fermi level can be too high.", "The remaining notes are on the crystal's structure and ground state.", "Without a U, r²SCAN can turn an insulating oxide or halide with moments into a metal.", "r²SCAN can give a metal moments that are too large, or that the real one lacks, and can choose the wrong order."], "caution": "The crystal's structure or ground state is in some doubt; see the notes after the results.", "structure": {"cell": {"a": 5.813, "b": 6.035, "c": 10.092, "beta": 124.73}, "sites": [["Sr", "2a", 0, 0, 0], ["Sr", "4e", 0.2643, 0.0551, 0.7475], ["Ru", "2d", 0.5, 0, 0.5], ["O", "4e", 0.1832, 0.0386, 0.2824], ["O", "4e", 0.2809, 0.6779, 0.0491], ["O", "4e", 0.3927, 0.2372, 0.06]], "relaxed_in": "r²SCAN", "starting_structure": "a calculated one from the Open Quantum Materials Database"}, "values": {"filled_shells": {"Ru 4d": {"electrons_per_atom": 5.4, "centre_eV": -4.77, "lower_mark_eV": -5.6, "upper_mark_eV": -0.7}, "O 2p": {"electrons_per_atom": 5.1, "centre_eV": -2.37, "lower_mark_eV": -5.0, "upper_mark_eV": -1.0}}, "states_at_the_fermi_level_per_eV_per_atom": 0.36, "mean_states_per_eV_per_atom_in_ranges_from_the_fermi_level": {"−1.5 to 0 eV": 0.7, "−0.3 to 0 eV": 0.54, "0 to 0.3 eV": 0.33, "0 to 1.5 eV": 0.25}, "shares_at_the_fermi_level_percent": {"O 2p": 53, "Ru 4d": 39, "Sr 4d": 5, "the rest": 3}, "states_at_the_fermi_level_per_eV_per_atom_of_its_element": {"Sr 4d": 0.056, "Ru 4d": 1.4, "O 2p": 0.32}}, "ground_state": {"method": "r²SCAN", "program": "our DFT code", "energy_above_hull_meV_per_atom": 25, "magnetic_order": "ferromagnetic", "kind_of_order_is_decided_in_this_method": false}, "notes_on_the_results": {"notes": ["Within 1.5 eV of the Fermi level the density of states, per eV and atom and averaged over about 0.1 eV, is highest (1.47) at −1.35 eV. It stays above half of that from −2.23 to −0.88 eV, which reaches beyond those 1.5 eV. Unaveraged, it is under 0.002, as in a gap or a very light band, from about +0.29 to +0.69 eV.", "The remaining notes are on the crystal's structure and ground state.", "The crystal lies 25 meV per atom above another structure of this formula, one built by analogy with a form of Sr₃WO₆, in space group P1.", "The magnetic order is undecided, since the lowest states are too close to rank with confidence.", "The ground state leaves out spin–orbit coupling, which is strong on Ru, and can change or remove the moments, and with them the order and any gap."]}, "run_times": {"this_property": ["Our DFT code, r²SCAN single point with density of states, 2 runs (20 atoms, 180 k-points, 1,056-point k-mesh for the density of states, spin-polarised): 2.2 to 3.5 min each on 16 vCPUs (AMD EPYC).", "Of these, the runs added for the analysis of the shells (methods run: r²SCAN) used 55 vCPU-minutes.", "Of these, the runs added for the analysis of the Fermi level (methods run: r²SCAN) used 35 vCPU-minutes.", "A calculation may also rest on runs that weren't added for it."]}}